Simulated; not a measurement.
{"property": "capture of carriers at a defect's level", "host": "wurtzite AlN", "formula": "AlN", "space_group": "P6_3mc", "defect": "Y on a site of Al next to a vacancy of Al", "symbol": "Y_Al–v_Al", "level": "(-1/-2)", "method": "Every value is calculated by DFT, and not measured, in our plane-wave PAW DFT code. Each is under its method's name: the screened hybrid HSE06; DD-r²SCAN, which is r²SCAN with a share of 1/ε∞ = 0.236 of unscreened exact exchange; the middle-range hybrid HISS; or plain r²SCAN, whose gap is too narrow. The cell has 160 sites, on r²SCAN's lattice, with one mean-value k-point and smooth cutoffs centred on 480 eV (HSE06 and HISS) and 510 eV (DD-r²SCAN and r²SCAN). Each charge's start came from a search of many sites, shapes and spins in r²SCAN and HSE06, on an earlier build, or from further HSE06 relaxations that bettered it. HSE06 relaxed those starts. To find two states that a downhill path joins, one charge's structure is then given the other charge and relaxed. Each method relaxed both states at those spins, and followed each along the line through the minima, with closed shells kept unpolarised. Lower electronic states were searched for at both minima's structures, and not at the other points. The points take a looser SCF tolerance than the default, which moved a test's energy by under 0.2 meV. Where the carrier leaves its orbital on the defect, the difference of the two curves is extended as a straight line. Levels have Kumagai and Oba's correction (Phys. Rev. B 89, 195205), and count from that method's own band edges. The ions beyond the cell are added, as a second vibration that a point charge displaces, to the relaxation energies, Huang–Rhys factors, light, barriers and cross-sections. Cross-sections follow Alkauskas, Yan and Van de Walle (Phys. Rev. B 90, 075202), on each method's anharmonic curves. All take HSE06's electron–phonon coupling with the bands within 26 meV of the edge, uncorrected for the cell's charge, and a point charge's Sommerfeld factor at HSE06's harmonic mean mass. That analysis is by our own code. There is no spin–orbit coupling, dispersion term, vibrational entropy or narrowing of the gap by vibrations.", "lab_check": {"result": "This kind missed most of the marks that were set before it was compared with measurements. Only its levels passed. The figures are HSE06's, mostly for Si, Ge and GaN, and no gate oxide or silicon nitride was checked.", "levels": "Passed in HSE06 and DD-r²SCAN, and missed in the other two. 55 of 57 were found, and missed by 0.13 eV on average (10% of the gap), and by up to 0.67. DD-r²SCAN's missed by 0.13, HISS's by 0.18 and r²SCAN's by 0.28. Differences within a host missed by 0.14 eV, which is 90% of their mean size, though those over 0.2 eV had the right sign in 93% of pairs. The only three in oxides (Ga₂O₃ and ZnO) were all about 0.4 eV too shallow (34 to 71% of their depth). HSE06's gaps of GaN and AlN are 8% too narrow, and the other hybrids' 5 to 16% too wide. Oxides' gaps may be further off.", "relaxation_energies": "Missed. 20 were too large by 0.17 eV on average (53% of the measured mean), as an offset and not a factor, and the other hybrids' were larger still. In GaN about 0.07 eV of that comes from how the measured ones are defined. Changes within a host were good to 28%, and those over 0.1 eV had the right sign in 96% of pairs. Ten phonon energies were 37% too low, largely as they leave out the ions beyond the cell.", "light": "Missed. All 16 energies were too low, by 0.45 eV on average (17%; DD-r²SCAN's missed by 12% and HISS's by 11%) and by up to 1.3 in ZnO, though changes over 0.2 eV within a host all had the right sign. Ten widths in GaN were within 11% on average, but their order was unreliable.", "cross_sections": "Missed badly. 30 of 44 got a value. The 16 that release under three times their relaxation energy were off by a median factor of 10, and by up to 10⁵. The other 14 were off by a median factor of about 6,000, and by up to 10¹⁰ or more, nearly all too low, as were all 7 at attractive centres.", "barriers": "Missed. The cross-sections' own had a value for only 11, which missed by 0.02 eV on average, or as much as their size. Of the 16 classical barriers on the curves, 8 were under 0.1 eV, and the rest were 0.12 to 2.3 eV. So a high barrier or a small cross-section here doesn't show that the real capture is slow."}, "known_error": "A random sample, of 69 levels of 25 defects, was repeated in HSE06 in a cell about twice as large, at one k-point. In gaps over 2 eV the levels moved by 0.3% of the gap on average, the relaxation energies by 1.5% of their mean and the barriers by 5% of theirs. In narrower gaps those were 1.3%, 7% and 27%, the last mostly in a few cases. Cross-sections typically moved under twofold, but at worst by over 10⁵ (in Ge). By the later, fuller set of those repeats, about one in nine distances between the minima, and one in seven Huang–Rhys factors, moved by 10% or more. Searching 26 crossings in all coordinates changed their barriers by about 20% of their mean, and lowered 5 by over 0.1 eV. In a small cell, VASP's HSE06 repeated 172 sums of the two relaxation energies to 0.3% of their mean in the wider gaps, and to 0.5% in the narrower. In one more it ended in another electronic state, and was 55% higher. A barrier that rests on an extended curve is rough. Searching 61 defects again, with three times the random moves, found a lower state at 7 of their 183 stable charges (4%).", "definitions": "Q is the mass-weighted distance along the straight line from the higher charge's minimum (x = 0) to the lower's (x = 1). A charge's relaxation energy is its energy at the other's structure above its own minimum. Its phonon energy is from the cell's curvature along Q about that minimum, and its Huang–Rhys factor counts the phonons in its relaxation. A barrier on the curves is the least classical energy at which the two states meet, with the carrier at its band's edge. Tunnelling or a crossing off the line can make a real activation energy far lower, and a repulsive centre's field adds to it. Marcus's is (released − λ)²/4λ, for the mean relaxation energy λ, where the two are within twofold. A capture is inverted if it releases more than the final charge's relaxation energy. Light's energies are vertical ones, between the level and that band's edge. They're given where they lie in the gap and both charges keep the carrier on the defect, and don't show that it glows. A width is at half height, for a Gaussian. It takes one vibration along the line for all those in the cell, and so is narrower than they would give wherever soft and stiff ones both take part. A cross-section is for direct capture by many phonons alone, into one final structure, and is the coefficient over √(3kT/m), with the density-of-states mass. It leaves out capture through excited or hydrogen-like states, other vibrations, Auger capture and light, so a real one can be far larger. The carrier is taken to be in its band, though many oxides trap holes by themselves. A host's atom between the sites, with an empty site beside it, has sometimes just swung aside by about 1 Å, with its bonds whole. A small v is a vacancy.", "notes_with_values_in_HSE06_unless_they_name_another_method": ["Some of these results are doubtful; see the notes after them."], "band_gap_eV": {"HSE06": 5.59, "DD-r²SCAN": 6.65, "HISS": 6.62, "r²SCAN": 4.91}, "level_above_valence_band_eV": {"HSE06": 2.17, "DD-r²SCAN": 2.73, "HISS": 2.67, "r²SCAN": 1.69}, "distance_between_the_minima_u½Å": {"HSE06": 1.58, "DD-r²SCAN": 1.58, "HISS": 1.59, "r²SCAN": 1.37}, "longest_move_of_an_atom_Å": {"HSE06": 0.11, "DD-r²SCAN": 0.11, "HISS": 0.12, "r²SCAN": 0.1}, "part_of_each_relaxation_energy_from_ions_beyond_the_cell_eV": 0.2, "states": [{"charge": -1, "net_spin_μB": 2, "structure_in_HSE06": "One Y lies 0.38 Å from a 4-fold site of Al, with 4 N at 2.17 to 2.23 Å. A 4-fold site of Al is empty, 2.70 Å from the Y. Of the host's other atoms, these have drawn together: Al–N from 3.08 to 2.15 Å.", "relaxation_energy_eV": {"HSE06": 0.65, "DD-r²SCAN": 0.78, "HISS": 0.88, "r²SCAN": 0.52}, "phonon_energy_meV": {"HSE06": 42, "DD-r²SCAN": 46, "HISS": 47, "r²SCAN": 39}, "Huang_Rhys_factor": {"HSE06": 12.0, "DD-r²SCAN": 14.0, "HISS": 16.0, "r²SCAN": 9.9}}, {"charge": -2, "net_spin_μB": 1, "structure_in_HSE06": "One Y lies 0.47 Å from a 4-fold site of Al, with 4 N at 2.17 to 2.26 Å. A 4-fold site of Al is empty, 2.60 Å from the Y. Of the host's other atoms, these have drawn together: Al–N from 3.08 to 2.06 Å.", "relaxation_energy_eV": {"HSE06": 0.79, "DD-r²SCAN": 0.87, "HISS": 0.92, "r²SCAN": 0.6}, "phonon_energy_meV": {"HSE06": 46, "DD-r²SCAN": 49, "HISS": 50, "r²SCAN": 44}, "Huang_Rhys_factor": {"HSE06": 15.0, "DD-r²SCAN": 15.0, "HISS": 16.0, "r²SCAN": 11.0}}], "electron_capture": {"reaction": "Y_Al–v_Al(-1) + e⁻ → Y_Al–v_Al(-2)", "centre": "repulsive", "energy_released_eV": {"HSE06": 3.42, "DD-r²SCAN": 3.92, "HISS": 3.95, "r²SCAN": 3.22}, "barrier_rests_on_an_extended_curve_in": "HSE06, DD-r²SCAN, HISS and r²SCAN", "barrier_on_the_curves_eV": {"HSE06": 2.23, "DD-r²SCAN": "over 2.5", "HISS": "over 2.5", "r²SCAN": "over 2.5"}, "Marcus's_barrier_eV": {"HSE06": "over 2.5", "DD-r²SCAN": "over 2.5", "HISS": "over 2.5", "r²SCAN": "over 2.5"}, "emitted_light_eV": {"HSE06": 2.63, "DD-r²SCAN": 3.05, "HISS": 3.02, "r²SCAN": 2.62}, "its_width_at_0_K_eV": {"HSE06": 0.51, "DD-r²SCAN": 0.54, "HISS": 0.56, "r²SCAN": 0.46}, "absorbed_light_that_frees_the_carrier_eV": {"HSE06": 4.07, "DD-r²SCAN": 4.7, "HISS": 4.82, "r²SCAN": 3.73}, "doubts_on_the_cross_section": "In HSE06 the capture releases over three times its relaxation energy, where one vibration gives far too little, and other routes usually take over. The coupling along the line is very weak, as it is where symmetry forbids it, so other vibrations, or a band just past the edge, may carry the capture.", "direct_multiphonon_cross_section_at_300_K_cm²": {"HSE06": "under 1e-24", "DD-r²SCAN": "under 1e-24", "HISS": "under 1e-24", "r²SCAN": "under 1e-24"}, "in_HSE06": {"coupling_eV_per_u½Å": 0.0004, "coupling_taken_at": "Y_Al–v_Al(-2)", "Sommerfeld_factor_at_300_K": 0.0077}}, "hole_capture": {"reaction": "Y_Al–v_Al(-2) + h⁺ → Y_Al–v_Al(-1)", "centre": "attractive", "energy_released_eV": {"HSE06": 2.17, "DD-r²SCAN": 2.73, "HISS": 2.67, "r²SCAN": 1.69}, "barrier_rests_on_an_extended_curve_in": "DD-r²SCAN, HISS and r²SCAN", "barrier_on_the_curves_eV": {"HSE06": "not found, as the level stops moving", "DD-r²SCAN": 1.28, "HISS": 1.11, "r²SCAN": 1.1}, "Marcus's_barrier_eV": {"HSE06": 0.73, "DD-r²SCAN": 1.1, "HISS": 0.88, "r²SCAN": 0.58}, "emitted_light_eV": {"HSE06": 1.52, "DD-r²SCAN": 1.95, "HISS": 1.8, "r²SCAN": 1.17}, "its_width_at_0_K_eV": {"HSE06": 0.42, "HISS": 0.53, "r²SCAN": 0.42}, "absorbed_light_that_frees_the_carrier_eV": {"HSE06": 2.96, "DD-r²SCAN": 3.59, "HISS": 3.59, "r²SCAN": 2.28}, "doubts_on_the_cross_section": "An attractive centre often captures much faster through its hydrogen-like states.", "direct_multiphonon_cross_section_at_300_K_cm²": {"DD-r²SCAN": 6.8e-22, "HISS": 5.8e-21, "r²SCAN": 9.6e-19}, "its_range_among_the_hybrids_in_decades": 0.9, "in_HSE06": {"coupling_eV_per_u½Å": 0.02, "coupling_taken_at": "Y_Al–v_Al(-1)", "Sommerfeld_factor_at_300_K": 32.0}}, "agreement_between_methods": {"the_level_lies": {"in the gap's lower half": "HSE06, DD-r²SCAN, HISS and r²SCAN"}, "the_lower_barrier_on_the_curves_is": {"the hole's": "DD-r²SCAN, HISS and r²SCAN"}, "the_electron's_capture_is": {"inverted": "HSE06, DD-r²SCAN, HISS and r²SCAN"}, "the_hole's_capture_is": {"inverted": "HSE06, DD-r²SCAN, HISS and r²SCAN"}, "range_of_λ_among_the_hybrids_as_percent_of_its_mean": 22}, "atoms_in_HSE06": {"orbital_that_takes_the_carrier": "By Löwdin's projections at x = 0.5 and one k-point, which can make like atoms differ, it has 63% on N4 (mostly p) and 11% on N2 (mostly p), and 3% on the half of the atoms that is furthest from the defect.", "bonds_and_near_distances_that_change_most_Å_from_-1_to_-2": ["Al1–N1 2.146 → 2.058", "Al2–N4 1.899 → 1.816", "Al3–N4 1.876 → 1.798", "Al4–N4 1.876 → 1.806", "N1–N2 3.415 → 3.477", "Al1–N8 2.175 → 2.237", "N4–N3 3.502 → 3.443", "N3–N2 3.389 → 3.433", "N6–Y1 2.218 → 2.259"], "shortest_distances_between_a_vacancy's_neighbours_Å": ["N–N 2.91 → 2.92 (3.07 in the perfect crystal)", "N–N 3.42 → 3.39 (3.11 in the perfect crystal)", "N–N 3.39 → 3.43 (3.07 in the perfect crystal)", "N–N 3.42 → 3.48 (3.11 in the perfect crystal)", "N–N 3.50 → 3.44 (3.07 in the perfect crystal)", "N–N 3.54 → 3.50 (3.11 in the perfect crystal)"], "columns": "atom | place at x = 0, in Å from the defect's middle | move to x = 1, in Å | moments at x = 0 and 1, in μB | Bader charges likewise", "nearest_atoms": ["Y1 | -0.70 0.42 -1.07 | 0.05 -0.06 0.07 | 0.01 0.00 | 2.03 2.04", "N1 | -1.01 0.55 1.08 | -0.04 0.04 0.04 | 0.07 0.04 | -2.26 -2.30", "N2 | 2.35 0.53 0.43 | 0.01 0.04 -0.02 | 0.07 0.01 | -2.37 -2.41", "N3 | 0.69 -0.43 3.23 | -0.01 0.01 0.01 | 0.67 0.68 | -1.81 -1.80", "N4 | 0.70 -2.47 0.37 | -0.02 0.09 0.03 | 0.70 0.01 | -1.78 -2.41", "N5 | 0.94 -0.57 -2.09 | 0.03 -0.02 -0.01 | 0.01 0.00 | -2.36 -2.36", "N6 | -0.85 2.42 -2.02 | 0.01 -0.04 0.02 | 0.00 0.00 | -2.37 -2.38", "N7 | -2.50 -0.49 -2.01 | 0.02 0.01 0.01 | 0.00 0.00 | -2.37 -2.37", "Al1 | -0.92 0.50 3.22 | -0.01 0.01 -0.05 | 0.02 0.02 | 2.50 2.50", "Al2 | 0.77 -2.29 -1.52 | 0.01 -0.01 0.11 | 0.03 0.00 | 2.48 2.48", "Al3 | -0.91 -3.11 1.10 | 0.07 0.02 -0.04 | 0.03 0.00 | 2.48 2.48", "Al4 | 2.30 -3.12 1.09 | -0.09 0.04 -0.04 | 0.03 0.00 | 2.48 2.48", "N8 | -0.86 0.47 5.40 | 0.00 0.00 0.01 | 0.05 0.06 | -2.42 -2.42"]}, "curves_in_HSE06": {"columns": "x | Q in u½Å | the cell's energy in eV above its own minimum, of Y_Al–v_Al(-1) | of Y_Al–v_Al(-2). Brackets mark a point that the curve leaves out, as one charge's electrons are changing their state there or before it, and a dash one that wasn't obtained.", "points": ["-2.22 | -3.50 | 2.589 | –", "-1.61 | -2.55 | 1.393 | –", "-1.05 | -1.66 | 0.597 | –", "-0.52 | -0.81 | 0.144 | (1.167)", "0.00 | 0.00 | 0.000 | 0.591", "0.25 | 0.39 | 0.033 | 0.341", "0.50 | 0.79 | 0.129 | 0.154", "0.75 | 1.18 | 0.277 | 0.039", "1.00 | 1.58 | 0.448 | 0.000", "1.48 | 2.33 | 0.798 | 0.146", "1.96 | 3.09 | (1.371) | 0.607", "2.45 | 3.86 | – | 1.406", "2.96 | 4.66 | – | 2.606"]}, "repeats": {"HSE06_in_72_sites_at_one_k_point": {"level_above_valence_band_eV": 2.19, "distance_u½Å": 1.46, "relaxation_energies_eV": [0.65, 0.78], "barriers_eV": {"hole": "not found, as the level stops moving"}, "sum_of_that_cell's_own_two_relaxation_energies_at_those_structures_eV": {"HSE06 in our DFT code": 0.9, "HSE06 in VASP 6.6.1, at 600 eV": 0.891, "the RPA on HSE06's orbitals, in our DFT code, for which one k-point is rough, above all in a narrow gap": 0.727}}, "HSE06_in_320_sites_at_one_k_point": {"level_above_valence_band_eV": 2.18, "distance_u½Å": 1.66, "relaxation_energies_eV": [0.66, 0.79], "barriers_eV": {"hole": "1.0 to 1.5, by where the extension begins"}, "cross_sections_at_300_K_cm²": {"electron": "under 1e-24"}}}, "host_crystal": {"primitive_cell_Å": ["3.1071 0.0000 0.0000", "-1.5536 2.6908 0.0000", "0.0000 0.0000 4.9789"], "supercell_matrix": [[-4, 0, 0], [1, -2, 2], [2, 5, 0]], "nearest_image_Å": 12.4, "means_over_directions_in_r²SCAN": {"optical_permittivity": 4.24, "static_permittivity": 8.23, "mean_longitudinal_optical_phonon_meV": 113}, "masses_of_one_band_and_valley_in_HSE06": {"electron": {"density_of_states": 0.3, "harmonic_mean": 0.3}, "hole": {"density_of_states": 1.6, "harmonic_mean": 0.64}}}, "notes_on_the_results": {"notes_with_values_in_HSE06_unless_they_name_another_method": ["This Y_Al–v_Al(-1) lies 0.10 eV above the lowest that was found at that charge, and so is metastable. The level between the two charges' lowest states is at 2.27 eV from the valence band's edge.", "In HSE06 the level stops moving along the line before it reaches the valence band. An excited state, which an extended curve may follow, or other motions could still take it there, so this doesn't show that holes are captured slowly.", "In HSE06 the carrier moves to other atoms on the way to the valence band, and the curves follow it. Its first orbital might still reach the band.", "In DD-r²SCAN the carrier changes its orbital on the defect between the minima. The curves keep to one orbital, so barriers beyond that change are less sure."]}, "run_times": ["HSE06 relaxation and search for lower electronic states in our DFT code, 4 runs (159 atoms): 21 to 28 s each on one H100.", "HSE06 in our DFT code: both charges' relaxations, the points of both curves, and the searches for lower electronic states, 3 runs (71 to 319 atoms): 112 to 335 s each on one H100.", "HSE06 relaxation of the perfect supercell, and band edges in the primitive cell, in our DFT code, 3 runs (72 to 320 atoms): 11 to 24 s each on one H200.", "HSE06 electron–phonon couplings with the band edges in our DFT code, 2 runs (159 to 319 atoms): 105 to 326 s each on one H100.", "DD-r²SCAN in our DFT code: both charges' relaxations, the points of both curves, and the searches for lower electronic states (159 atoms): 195 s on one H100.", "DD-r²SCAN relaxation of the perfect supercell, and band edges in the primitive cell, in our DFT code (160 atoms): 17 s on one H200.", "HISS in our DFT code: both charges' relaxations, the points of both curves, and the searches for lower electronic states (159 atoms): 201 s on one H100.", "HISS relaxation of the perfect supercell, and band edges in the primitive cell, in our DFT code (160 atoms): 34 s on one H200.", "r²SCAN in our DFT code: both charges' relaxations, the points of both curves, and the searches for lower electronic states (159 atoms): 786 s on 32 vCPUs (Intel Xeon).", "r²SCAN relaxation of the perfect supercell, and band edges in the primitive cell, in our DFT code (160 atoms): 12 s on one H200.", "HSE06 search for the two states' crossing in all coordinates, in our DFT code (159 atoms): 580 s on one H100.", "two points in the RPA on HSE06's orbitals in our DFT code, in the small cell, 2 runs (71 atoms): 128 to 130 s each on one H100."]}